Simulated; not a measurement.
{"material": "amorphous La₂O₃", "defect": "Zr in place of La", "method": "These results are calculated by density functional theory, in the hybrid HSE06 unless a key names another functional. The film is modelled by 6 periodic cells, with no surface, which were chosen from 9 for a low energy and a wide gap. First the learned potential PET-MAD-S 1.6 quenched them from the melt at about 400 K/ps, with springs to keep hot anions from pairing. r²SCAN then aged each by keeping whichever of over 100 local disturbances lowered it, and r²SCAN+rVV10 relaxed it to zero stress. Plain r²SCAN then relaxed its atoms once more. Each site is a random La atom of a cell. The film only relaxes about the defect, and isn't melted or annealed with it, so an impurity that was there during growth may be bonded otherwise. Our plane-wave PAW DFT code relaxed each charge at fixed volume and spin, first in r²SCAN (500 eV) from distorted starts and from the neighbouring charges' structures, and then in HSE06 (450 eV) from the best of those, at Γ. Spin–orbit coupling and zero-point motion are left out. Charged cells have Kumagai and Oba's correction, and vertical levels that of Gake et al., both in our own code, with the film's dielectric constants from perturbation theory in r²SCAN, at Γ in one to three of its cells.", "known_error": "In our tests, mostly on vacancies, H and main-group guests in oxides and nitrides, a site's thermodynamic level in HSE06 moved by 0.05 eV in VASP at the same structures (root mean square), by 0.2 in a cell four times as large, and by 0.2 with 60% more starts, which moved a mean of six sites by 0.1. Most hardly moved, and a few by 1 eV or more. Those starts moved HSE06's vertical levels by 0.4 eV, and formation energies in both HSE06 and r²SCAN by 0.2, apart from two sites in Si₃N₄. Where we compared them, HSE06's gaps of such cells lay from about 1.5 eV under measured ones (SiO₂ and AlN) to about 1 over (Nb₂O₅), so whether a level near an edge is in a real film's gap isn't settled.", "check_against_measurements": "In HSE06, eleven vertical levels in amorphous oxides were 0.9 eV from measured absorption, photoemission and detrapping energies (root mean square), which misses our bar of 0.6, though an absorption also has the attraction that these leave out. The error in a change was 1.2 eV, against 2.1 for predicting none. HSE06's thermodynamic levels in two silicate glasses failed against redox potentials in melts: under 80% of pairs were in order, and changes were worse than predicting none. A melt compensates each charge and these cells don't, and the errors follow the defect's charge, by about 1 eV for each unit.", "definitions": "A level is the Fermi level at which two relaxed charges are equal in energy, whatever barrier lies between them. A vertical level keeps the atoms of its first charge, and has no attraction between electron and hole. Each method's edges are its own highest filled and lowest empty levels of the same cell with nothing added. They can be tail states, and they and the film's own traps can lie on the miscoordinated atoms that a fast quench leaves. U is the level at which a charge gains an electron less that at which it loses one. It is given only at sites where every carrier is on or beside the defect, and the spin on the Zr changes in both steps with no bond between anions made or broken, so its mean needn't be the difference of the mean levels. A carrier counts as spread if under about half of it lies in a sphere of 15 atoms' volume. So small a cell can't hold a shallow, hydrogen-like state. A state with no unpaired electron is spin-restricted. Each method has its own state of each charge, which is the lowest that it found, except that one with a spread carrier has to be 0.7 eV lower to count, and one with a carrier trapped elsewhere 0.5 eV. Charges that weren't tried can be lower, as the film itself can trap further carriers. A bond is any contact within 0.45 Å of the covalent radii's sum that no third atom bridges at over 80°. Formation energies have the Fermi level at the method's own valence edge, and exchange atoms with ω-Zr and double hcp La. They leave out what the glass itself gained, where undoing the defect shows a gain. If the Zr held all the change, its formal valence would be the charge plus 3. An atom's spin or share is that in its Voronoi cell.", "charges_tried": ["+1", "0", "−1"], "site": "4 of 6", "place_angstrom": [11.93, 8.4, 2.04], "bonds_of_the_La_that_was_there_in_r2scan": "O at 2.30, O at 2.33, O at 2.42, O at 2.58, O at 2.63, O at 2.63, O at 2.79 Å", "the_host_cells_atoms_by_number_of_bonds_in_r2scan": {"La": {"5": 1, "6": 29, "7": 12}, "O": {"3": 2, "4": 48, "5": 13}}, "structure_before_relaxing_made_from_the_r2scan_host": {"lattice_angstrom": [[11.757, 0.444, 0.135], [0.454, 12.668, -0.64], [0.139, -0.635, 12.331]], "positions_angstrom": {"La1": [8.71, 5.43, 1.19], "La2": [9.55, 11.95, 7.87], "La3": [7.86, 2.36, 2.75], "La4": [1.95, 3.36, 6.98], "La5": [4.25, 1.99, 0.21], "La6": [7.84, 1.66, 11.31], "La7": [10.74, 0.7, 5.07], "La8": [5.92, 7.7, 11.26], "La9": [7.96, 8.59, 8.49], "La10": [1.58, 0.22, 9.69], "La11": [5.89, 8.88, 5.01], "La12": [4.77, 3.44, 4.09], "La13": [8.48, 4.96, 9.33], "La14": [11.64, 6.86, 7.69], "La15": [9.58, 9.23, 5.08], "La16": [0.75, 4.05, 10.49], "La17": [1.77, 1.39, 3.23], "La18": [6.97, 2.6, 7.31], "La19": [8.02, 5.66, 5.15], "La20": [7.64, 12.29, 4.85], "La21": [10.27, 7.35, 11.23], "La22": [2.16, 4.77, 1.53], "La23": [5.25, -0.96, 9.1], "La24": [11.74, 10.65, 10.45], "La25": [5.3, 6.48, 2.18], "La26": [1.14, 10.42, 6.13], "La27": [3.4, 10.69, 11.77], "La28": [4.45, 4.34, 10.56], "La29": [5.99, 12.09, 1.92], "La30": [3.02, 10.23, 2.89], "La31": [3.41, 8.79, 8.27], "La32": [8.03, 10.83, 11.3], "La33": [2.44, 7.03, 4.78], "La34": [10.4, 11.67, 1.53], "La35": [8.1, 8.89, 1.88], "La36": [10.56, 2.59, 7.92], "La37": [-0.41, 4.47, 4.18], "La38": [3.42, 0.09, 6.18], "La39": [2.16, 7.85, -0.99], "La40": [11.33, 1.46, 12.9], "La41": [5.42, 6.02, 7.64], "O42": [1.22, 5.28, 5.9], "O43": [2.26, 9.37, 10.19], "O44": [12.27, 3.6, 2.28], "O45": [11.42, 0.79, 2.72], "O46": [8.13, 8.54, 11.21], "O47": [9.83, 7.42, 1.35], "O48": [8.14, 11.16, 1.25], "O49": [3.04, 2.19, 5.17], "O50": [7.15, 7.37, 3.6], "O51": [9.23, 4.46, 3.45], "O52": [9.61, 6.99, 8.87], "O53": [2.68, 3.68, -0.59], "O54": [0.21, 11.49, 8.22], "O55": [11.57, 2.82, 5.55], "O56": [4.14, 5.89, 12.44], "O57": [7.67, 10.12, 3.98], "O58": [8.8, 4.18, 7.06], "O59": [11.78, 2.26, 10.63], "O60": [3.45, 11.12, 7.32], "O61": [9.78, 4.99, 11.3], "O62": [6.14, 4.03, 8.84], "O63": [3.19, -0.22, 2.12], "O64": [0.87, 6.11, 3.08], "O65": [4.05, 6.95, 9.64], "O66": [11.14, 9.86, 0.01], "O67": [1.39, 9.01, 4.0], "O68": [4.2, 7.62, 6.37], "O69": [7.09, 7.39, 6.56], "O70": [13.69, 14.31, 7.12], "O71": [5.5, 10.52, 0.1], "O72": [5.76, 9.51, 9.17], "O73": [6.49, 4.34, 2.66], "O74": [6.12, 1.35, 4.09], "O75": [7.22, -0.28, 10.12], "O76": [0.99, 5.61, 12.44], "O77": [6.4, 1.03, 0.96], "O78": [5.87, 2.76, 11.55], "O79": [8.88, 1.02, 6.71], "O80": [3.78, -0.25, 10.81], "O81": [12.29, 7.08, 9.96], "O82": [5.61, 0.5, 7.2], "O83": [6.84, 6.63, 9.42], "O84": [1.34, 8.31, 6.98], "O85": [6.98, 7.05, 0.62], "O86": [3.42, 2.74, 2.22], "O87": [8.81, 0.43, 3.86], "O88": [9.71, -0.54, 12.38], "O89": [10.12, 6.95, 5.48], "O90": [10.69, 11.2, 5.74], "O91": [6.01, 4.39, 5.95], "O92": [0.95, -0.69, 11.87], "O93": [3.63, 5.39, 3.43], "O94": [8.66, 2.35, 9.26], "O95": [4.29, 8.31, 3.43], "O96": [7.96, 10.53, 6.83], "O97": [9.0, 3.03, 0.78], "O98": [5.02, 11.23, 4.12], "O99": [2.27, 9.46, 0.83], "O100": [10.22, 9.7, 2.94], "O101": [9.67, 10.15, 9.38], "O102": [11.62, 4.51, 8.41], "O103": [2.73, 4.11, 9.02], "O104": [1.92, 11.98, 4.32], "Zr105": [11.93, 8.4, 2.04]}}, "gap_in_hse06_ev": 4.81, "gap_in_r2scan_ev": 3.78, "levels": [{"charges": "+1/0", "above_valence_edge_in_hse06_ev": 4.5, "below_conduction_edge_in_hse06_ev": 0.32, "above_valence_edge_in_r2scan_ev": 3.67}, {"charges": "0/−1", "above_valence_edge_in_hse06_ev": 4.23, "below_conduction_edge_in_hse06_ev": 0.58, "above_valence_edge_in_r2scan_ev": 3.53}, {"charges": "+1/−1", "above_valence_edge_in_hse06_ev": 4.36, "below_conduction_edge_in_hse06_ev": 0.45, "above_valence_edge_in_r2scan_ev": 3.6}], "vertical_levels": [{"from_charge": "0", "to_charge": "+1", "above_valence_edge_in_hse06_ev": 2.94, "below_conduction_edge_in_hse06_ev": 1.87}, {"from_charge": "−1", "to_charge": "0", "above_valence_edge_in_hse06_ev": 3.15, "below_conduction_edge_in_hse06_ev": 1.66}], "u_by_charge_in_hse06_ev": {"0": -0.27}, "states_in_hse06": [{"charge": "+1", "unpaired_electrons": 0, "lowest_of_the_charges_tried_at_fermi_levels": "below 4.36 eV", "formation_energy_in_r2scan_ev": -2.93, "correction_included_in_hse06_ev": 0.0, "bonds_of_the_added_Zr": "O at 2.04, O at 2.05, O at 2.12, O at 2.13, O at 2.15, O at 2.25 Å", "unpaired_electrons_tried_in_either_method": [0], "starts": {"HSE06": 2, "r²SCAN": 14}, "largest_force_ev_per_angstrom": 0.037, "relaxed_positions_of_atoms_that_moved_over_0.15_angstrom": {"La4": [1.78, 3.12, 6.91], "La8": [5.93, 7.91, 11.26], "La10": [1.78, 0.88, 9.89], "La13": [8.36, 5.08, 9.36], "La15": [9.82, 9.26, 5.23], "La16": [0.47, 4.14, 10.49], "La17": [1.88, 1.26, 3.16], "La18": [6.82, 2.62, 7.33], "La24": [11.94, 10.84, 10.45], "La26": [1.33, 10.84, 6.47], "La27": [3.66, 10.78, 11.5], "La28": [4.22, 4.24, 10.49], "La30": [3.1, 10.12, 2.61], "La31": [3.39, 8.67, 8.18], "La32": [8.22, 10.9, 11.36], "La33": [2.33, 7.05, 4.63], "La34": [10.56, 11.48, 1.67], "La35": [8.11, 8.84, 2.1], "La36": [10.26, 2.73, 7.85], "La38": [3.6, -0.03, 6.03], "O44": [12.26, 3.48, 2.41], "O45": [11.55, 0.61, 2.78], "O48": [8.26, 11.05, 1.37], "O50": [7.0, 7.32, 3.62], "O53": [2.57, 3.44, -0.52], "O54": [0.24, 11.66, 8.36], "O55": [11.53, 2.8, 5.73], "O56": [3.86, 5.54, 12.49], "O57": [7.87, 9.99, 4.21], "O59": [11.62, 2.39, 10.82], "O60": [3.86, 10.76, 6.98], "O61": [9.71, 5.14, 11.27], "O62": [5.89, 4.05, 8.79], "O63": [3.29, -0.27, 1.98], "O64": [0.58, 6.07, 3.0], "O65": [3.88, 6.72, 9.6], "O66": [11.6, 9.59, 0.31], "O67": [1.38, 8.64, 2.9], "O68": [4.1, 7.47, 6.28], "O70": [14.0, 13.87, 7.05], "O71": [5.84, 11.0, -0.27], "O76": [0.85, 5.76, 12.6], "O77": [6.57, 1.19, 1.01], "O80": [3.91, -0.06, 10.65], "O84": [1.29, 8.49, 6.76], "O85": [6.87, 7.21, 0.66], "O88": [9.98, -0.68, 12.61], "O90": [10.89, 11.3, 5.74], "O92": [1.15, -0.52, 11.82], "O93": [3.48, 5.39, 3.37], "O94": [8.44, 2.54, 9.27], "O96": [8.16, 10.53, 6.94], "O98": [5.16, 11.12, 3.86], "O99": [3.52, 9.37, 0.37], "O100": [10.34, 9.37, 2.99], "O101": [9.85, 10.2, 9.5], "O103": [2.4, 3.34, 9.13], "O104": [2.03, 11.81, 4.28], "Zr105": [11.71, 8.08, 1.98]}}, {"charge": "0", "unpaired_electrons": 1, "carriers": "on or beside the defect", "formation_energy_in_r2scan_ev": 0.74, "bonds_of_the_added_Zr": "O at 2.04, O at 2.15, O at 2.15, O at 2.16, O at 2.22, O at 2.40 Å", "atoms_with_most_spin": [{"atom": "Zr105", "spin": 0.4}, {"atom": "La39", "spin": 0.14, "from_the_added_atom_angstrom": 3.4, "bonds": "O at 2.41, O at 2.45, O at 2.50, O at 2.52, O at 2.53, O at 2.62, O at 2.77 Å"}, {"atom": "La30", "spin": 0.1, "from_the_added_atom_angstrom": 3.7, "bonds": "O at 2.26, O at 2.35, O at 2.47, O at 2.52, O at 2.69 Å"}], "other_minima": [{"uncorrected_energy_over_this_in_hse06_ev": -0.28, "unpaired_electrons": 1, "carriers": "some trapped elsewhere in the film"}], "unpaired_electrons_tried_in_either_method": [1], "starts": {"HSE06": 2, "r²SCAN": 19}, "largest_force_ev_per_angstrom": 0.033, "relaxed_positions_of_atoms_that_moved_over_0.15_angstrom": {"La4": [1.79, 3.09, 6.91], "La5": [4.52, 1.93, 0.17], "La6": [7.95, 1.83, 11.37], "La10": [1.78, 0.92, 9.93], "La13": [8.36, 5.07, 9.29], "La15": [10.58, 9.17, 4.99], "La16": [0.41, 4.19, 10.49], "La17": [1.89, 1.22, 3.2], "La18": [6.82, 2.59, 7.25], "La20": [7.81, 12.03, 4.91], "La21": [10.21, 7.54, 11.19], "La24": [11.91, 10.85, 10.5], "La26": [1.37, 10.85, 6.54], "La27": [3.64, 10.84, 11.55], "La28": [4.24, 4.18, 10.49], "La29": [6.02, 12.35, 1.93], "La30": [2.88, 9.97, 2.54], "La31": [3.56, 8.75, 8.31], "La32": [8.11, 10.96, 11.39], "La33": [2.33, 7.03, 4.68], "La35": [8.15, 8.87, 2.25], "La36": [10.25, 2.71, 7.79], "La38": [3.64, -0.05, 6.05], "La40": [11.37, 1.44, 13.04], "O44": [12.34, 3.47, 2.41], "O45": [11.54, 0.58, 2.8], "O46": [8.01, 8.66, 11.07], "O48": [8.01, 11.04, 1.42], "O50": [6.91, 7.36, 3.66], "O51": [9.23, 4.64, 3.45], "O53": [2.69, 3.39, -0.52], "O54": [0.22, 11.67, 8.39], "O56": [3.95, 5.55, 12.45], "O57": [8.24, 9.78, 4.46], "O59": [11.62, 2.42, 10.92], "O60": [3.89, 10.76, 6.99], "O61": [9.65, 5.17, 11.23], "O62": [5.86, 4.01, 8.72], "O63": [3.15, -0.53, 2.24], "O64": [0.64, 6.08, 2.93], "O65": [3.92, 6.75, 9.64], "O66": [11.59, 9.67, 0.12], "O67": [1.09, 8.69, 3.35], "O68": [4.02, 7.53, 6.34], "O69": [6.96, 7.41, 6.64], "O70": [14.01, 13.87, 7.07], "O71": [5.73, 11.92, -0.36], "O72": [5.57, 9.48, 9.29], "O75": [7.37, -0.15, 10.24], "O76": [0.85, 5.63, 12.5], "O77": [6.77, 1.4, 1.13], "O80": [3.82, 0.0, 10.59], "O84": [0.9, 8.46, 6.48], "O85": [6.9, 7.21, 0.7], "O86": [3.57, 2.5, 2.2], "O87": [8.93, 0.32, 3.9], "O88": [9.88, -0.58, 12.56], "O90": [10.89, 11.35, 5.82], "O92": [1.14, -0.53, 11.88], "O93": [3.5, 5.35, 3.32], "O94": [8.49, 2.59, 9.26], "O95": [4.14, 8.36, 3.49], "O96": [7.76, 10.75, 7.19], "O97": [9.11, 3.19, 0.86], "O98": [5.6, 11.19, 4.08], "O99": [3.75, 9.36, 0.26], "O100": [10.4, 9.5, 2.73], "O101": [9.81, 10.18, 9.49], "O103": [2.37, 3.37, 9.14], "O104": [2.02, 11.75, 4.36], "Zr105": [11.81, 8.09, 1.91]}}, {"charge": "−1", "unpaired_electrons": 0, "carriers": "on or beside the defect", "lowest_of_the_charges_tried_at_fermi_levels": "above 4.36 eV", "formation_energy_in_r2scan_ev": 4.27, "correction_included_in_hse06_ev": 0.04, "bonds_of_the_added_Zr": "O at 2.02, O at 2.10, O at 2.13, O at 2.18, O at 2.18 Å", "other_minima": [{"uncorrected_energy_over_this_in_hse06_ev": -0.19, "unpaired_electrons": 2, "carriers": "some trapped elsewhere in the film"}, {"uncorrected_energy_over_this_in_hse06_ev": -0.03, "unpaired_electrons": 2, "carriers": "some trapped elsewhere in the film"}], "unpaired_electrons_tried_in_either_method": [0, 2], "starts": {"HSE06": 4, "r²SCAN": 26}, "largest_force_ev_per_angstrom": 0.032, "relaxed_positions_of_atoms_that_moved_over_0.15_angstrom": {"La4": [1.81, 3.09, 6.95], "La5": [4.56, 1.86, 0.14], "La6": [8.03, 1.73, 11.4], "La10": [1.78, 0.97, 9.98], "La13": [8.35, 5.02, 9.3], "La15": [10.56, 9.21, 5.01], "La16": [0.36, 4.24, 10.53], "La17": [1.89, 1.19, 3.23], "La18": [6.83, 2.57, 7.22], "La20": [7.78, 12.03, 4.87], "La21": [10.06, 7.58, 11.15], "La22": [2.21, 4.6, 1.47], "La24": [11.79, 10.93, 10.44], "La26": [1.33, 10.97, 6.58], "La27": [3.56, 10.79, 11.58], "La28": [4.27, 4.12, 10.49], "La29": [5.97, 12.31, 1.91], "La30": [2.76, 9.95, 2.57], "La32": [8.19, 10.91, 11.42], "La35": [8.21, 8.88, 2.23], "La36": [10.29, 2.68, 7.85], "La38": [3.65, -0.05, 6.07], "La40": [11.36, 1.48, 13.06], "O44": [12.39, 3.48, 2.48], "O45": [11.5, 0.67, 2.79], "O46": [7.9, 8.68, 10.9], "O48": [7.91, 11.04, 1.48], "O50": [6.93, 7.37, 3.63], "O51": [9.27, 4.63, 3.5], "O53": [2.73, 3.33, -0.51], "O54": [0.11, 11.85, 8.36], "O55": [11.57, 2.77, 5.73], "O56": [3.97, 5.52, 12.42], "O57": [8.3, 9.77, 4.44], "O59": [11.61, 2.49, 10.93], "O60": [3.8, 10.78, 7.0], "O61": [9.62, 5.12, 11.25], "O62": [5.85, 3.98, 8.7], "O63": [3.09, -0.6, 2.26], "O64": [0.78, 5.96, 3.01], "O65": [3.87, 6.72, 9.58], "O66": [10.3, 10.3, -0.33], "O67": [1.07, 8.55, 3.58], "O70": [14.03, 13.89, 7.11], "O71": [5.69, 11.87, -0.36], "O72": [5.47, 9.41, 9.2], "O75": [7.31, -0.23, 10.27], "O76": [0.93, 5.67, 12.63], "O77": [6.76, 1.37, 1.16], "O80": [3.78, -0.05, 10.62], "O81": [12.16, 7.07, 10.05], "O84": [1.12, 8.54, 6.81], "O85": [6.94, 7.27, 0.67], "O86": [3.61, 2.43, 2.2], "O88": [9.8, -0.25, 12.45], "O89": [10.27, 6.9, 5.54], "O90": [10.87, 11.37, 5.8], "O92": [1.1, -0.5, 11.87], "O94": [8.5, 2.49, 9.25], "O95": [4.12, 8.34, 3.46], "O96": [7.66, 10.75, 7.11], "O97": [9.09, 3.24, 0.89], "O98": [5.62, 11.19, 4.12], "O99": [3.8, 9.29, 0.25], "O100": [10.49, 9.52, 2.72], "O101": [9.78, 10.17, 9.21], "O102": [11.46, 4.56, 8.43], "O103": [2.37, 3.39, 9.18], "O104": [1.98, 11.8, 4.35], "Zr105": [11.8, 7.96, 2.09]}}]}